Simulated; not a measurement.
{"property": "how strain changes a hop's barrier", "host": "4H-SiC", "formula": "SiC", "defect": "Ga on a site of Si paired with a vacancy of Si", "symbol": "Ga_Si–v_Si", "method": "Plane-wave PAW DFT, in a supercell of 160 sites with one k-point away from Γ, Gaussian smearing of 0.01 eV and no symmetry, at 0 K and without vibrations, dispersion or spin–orbit coupling. The starts are the lowest form and the highest saddle of the lowest path for long-range travel that a search with elastic bands had found in r²SCAN, without strain and with an older build. That path keeps the vacancy within 4.4 Å of the guest. r²SCAN relaxed the atoms to 0.005 eV/Å without strain, and to 0.01 at each strain of the series. The saddle, to twice those forces, came from a minimum-mode search that tested its curvature and order once but not its ends, and was mostly followed by relaxations across that mode and our own Newton steps along it. HSE06 and PBEsol each moved the atoms again, without strain. Each method has its own lattice and elastic constants, and its cutoff's middle is 450 eV in r²SCAN, 390 eV in HSE06 and 390 eV in PBEsol. Each relaxed cell was searched for lower electronic states, with an open shell's net spin held. A strained one starts from the unstrained structure and magnetic order, so another form may come lower under strain. Dipoles come from the stress less the perfect supercell's, averaged over the defect's own symmetry. Charged formation energies have Kumagai and Oba's correction, with r²SCAN's static permittivity and its slope in the strain. Their dipoles take the band edge's own slope, in place of the program's estimated offset. A barrier is a plain difference of energies.", "known_error": "This kind missed its check against measurements. The main methods missed five measured migration volumes, all small, by 93% of their mean size on average. Only one was in a host with a gap, germanium, where r²SCAN has the right sign but over twice the size. No saddle's anisotropy was checked. A migration volume can depend on the supercell's size, mostly in oxides and Ge. In r²SCAN a larger supercell changed 13 of 77 migration volumes by over 10% and 0.5 Å³, with a median of 19% among those. Ten of them were among the 32 in oxides, and two among the five in Ge.", "definitions": "Strain and stress are positive in tension. The conventional cell's a lies along x and its b in the plane of x and y, and tensors are listed as xx, yy, zz, yz, xz and xy. The elastic dipole is minus the formation energy's slope in the strain, with the atoms' chemical potentials fixed. The relaxation volume is that energy's slope in the pressure, where 1 Å³ is 6.24 meV/GPa. It's the crystal's change of volume at a fixed number of sites. An atom's listed neighbours are only its nearest, and may leave out bonds that are over about a tenth longer. So these volumes and the series leave out the new site that a vacancy's atom may take elsewhere, which its formation volume and enthalpy would include. A charged defect's values depend on where its electrons go, and have the Fermi level tied to the valence band's top unless they name the conduction band. Where a strain splits either edge, dipoles and slopes take its mean. The barrier is the saddle's energy over the lowest form's, which needn't lie beside it, and leaves out the defect's formation. The migration dipole is the saddle's less the mean over the lowest form's orientations, and a positive migration volume means that pressure raises the barrier. Under biaxial strain the crystal is a film on the named plane with a free face, and under uniaxial stress a bar along the named direction with free sides, both by linear elasticity. Slopes are for the printed orientation under each equivalent plane or direction. The series takes at each sign the one that lowers the energy most, as if the defect could turn, and does so for the form and the saddle separately, so it gives the easiest copy of this hop, which needn't be enough for long-range travel. The barrier's slopes hold only while a strain splits the lowest form's orientations by less than kT.", "notes": ["Another saddle on the path lay within 0.15 eV of this one, and could become the highest under strain.", "Another path's top lay within 0.15 eV of this saddle, and could come lower under strain.", "This charge needn't be the stable one at a given Fermi level.", "The series changes the barrier by more than the margin at which the search met another form. No such rival was strained, so at the larger strains this needn't be the barrier to travel.", "Without strain, one such path runs only within one plane, or any equivalent one, and the search found none as low that spreads further.", "All the methods share a supercell and k-point that needn't have the host's symmetry. Where an unpaired electron has nearly equal orbitals to choose from, that can pick one or turn the dipole."], "host_crystal": {"space_group": "P6_3mc", "a_b_c_Å": {"r²SCAN": [3.078, 3.078, 10.077], "HSE06": [3.073, 3.073, 10.056], "PBEsol": [3.078, 3.078, 10.075]}, "volume_per_atom_Å3": {"r²SCAN": 10.33, "HSE06": 10.28, "PBEsol": 10.33}, "bulk_modulus_GPa": {"r²SCAN": 227, "HSE06": 233, "PBEsol": 222}, "elastic_constants_in_r²SCAN_GPa": {"C11": 524, "C12": 108, "C13": 51, "C33": 573, "C44": 172, "C66": 208}, "band_gap_eV": {"r²SCAN": 2.61, "HSE06": 3.15, "PBEsol": 2.12}, "gap_under_pressure_meV_per_GPa": {"r²SCAN": 2.2, "HSE06": 2.4, "PBEsol": 1.1}}, "lowest_form": {"charge": -1, "net_spin_μB": 2, "structure_in_r²SCAN": {"point_group_within_0.04_Å": "1", "in_words": "One Ga has 3 C at 2.02 to 2.06 Å, and lies 0.26 Å from a site of Si, which in the perfect crystal has 4 neighbours at a mean 1.89 Å. One C has 3 C at 1.58 Å, and lies 0.46 Å from a site of Si, which in the perfect crystal has 4 neighbours at a mean 1.89 Å. A site of C, which in the perfect crystal has 4 neighbours at a mean 1.89 Å, is empty, with 1 Ga at 1.64 Å, 2 Si at 1.86 to 1.87 Å and 1 C at 2.35 Å from its middle. The largest moments, in μB, are 0.50 on C, 0.25 on Si and 0.23 on Si.", "nearest_atoms_Å": ["C 1.74 -0.50 0.35", "Ga -1.56 -0.11 0.08", "C 1.42 -1.89 -0.34", "C 1.45 -0.32 1.90", "C 2.79 0.46 -0.33", "Si -0.26 2.35 0.24", "Si -0.26 0.57 -2.30", "C -3.32 0.69 -0.48", "C -1.68 -2.08 -0.47", "C -1.68 -0.26 2.13"]}, "Bader_charges_and_volumes_in_r²SCAN": "Ga +1.08 e and 11.8 Å³; C -0.09 e and 9.0 Å³; the perfect host's C -2.89 e and 16.4 Å³; the perfect host's Si +2.89 e and 4.2 Å³", "elastic_dipole_eV": {"r²SCAN": [-5.6, -10.6, -3.5, 0.9, 8.7, -10.5], "HSE06": [-5.8, -10.6, -3.9, 0.9, 8.8, -10.5], "PBEsol": [-6.7, -11.6, -4.5, 0.5, 7.9, -9.6]}, "relaxation_volume_Å3": {"r²SCAN": -4.6, "HSE06": -4.7, "PBEsol": -5.5}, "relaxation_volume_with_the_Fermi_level_at_the_conduction_band_Å3": {"r²SCAN": -5.0, "HSE06": -5.0, "PBEsol": -5.7}}, "saddle": {"charge": -1, "net_spin_μB": 2, "structure_in_r²SCAN": {"point_group_within_0.04_Å": "1", "in_words": "One Ga has 4 C at 1.98 to 2.03 Å, and lies on a site of Si, which in the perfect crystal has 4 neighbours at a mean 1.89 Å. One Si lies between the sites, with 1 C at 1.80 Å, 1 C at 2.02 Å and 1 Si at 2.44 Å. A site of Si, which in the perfect crystal has 4 neighbours at a mean 1.89 Å, is empty, with 4 C at 1.85 to 2.08 Å from its middle. A site of Si, which in the perfect crystal has 4 neighbours at a mean 1.89 Å, is empty, with 4 C at 1.91 to 2.10 Å from its middle. The largest moments, in μB, are 0.56 on C, 0.54 on C, -0.50 on C and 0.17 on C.", "nearest_atoms_Å": ["Si 0.71 0.48 0.05", "Ga -2.25 -0.75 -0.83", "C 0.76 -0.95 1.13", "C -0.64 0.31 -1.44", "C -0.77 1.87 0.89", "C 2.32 1.89 0.89", "C 2.31 0.26 -1.43", "C -2.31 -0.78 1.15", "C -2.31 -2.62 -1.52", "C -3.90 0.20 -1.52", "C 0.75 -2.72 -1.53", "C 0.76 1.00 3.76", "Si -0.85 2.06 -0.96"]}, "Bader_charges_and_volumes_in_r²SCAN": "Ga +1.33 e and 9.8 Å³; Si +2.54 e and 5.7 Å³", "elastic_dipole_eV": {"r²SCAN": [0.4, 17.0, 8.9, -11.6, 0.0, 1.1], "HSE06": [0.4, 17.9, 9.3, -11.8, -0.1, 1.1], "PBEsol": [-1.0, 14.7, 6.2, -12.2, 0.1, 1.0]}, "relaxation_volume_Å3": {"r²SCAN": 6.2, "HSE06": 6.3, "PBEsol": 4.8}, "relaxation_volume_with_the_Fermi_level_at_the_conduction_band_Å3": {"r²SCAN": 5.8, "HSE06": 6.0, "PBEsol": 4.6}}, "hop": {"largest_moves_between_its_ends": "Si by (0.0, 1.8, 2.5) Å", "barrier_eV": {"r²SCAN": 4.81, "HSE06": 5.51, "PBEsol": 5.46}, "migration_dipole_eV": {"r²SCAN": [8.5, 25.1, 12.3, -11.6, 0.0, 1.1], "HSE06": [8.6, 26.1, 13.1, -11.8, -0.1, 1.1], "PBEsol": [8.1, 23.8, 10.7, -12.2, 0.1, 1.0]}, "migration_volume_Å3": {"r²SCAN": 10.8, "HSE06": 11.0, "PBEsol": 10.2}, "slopes_of_the_barrier": {"meV_per_%_of_biaxial_strain": {"(0 0 1)": {"r²SCAN": -314, "HSE06": -321, "PBEsol": -296}}, "meV_per_%_of_strain_under_uniaxial_stress": {"[1 0 0]": {"r²SCAN": -26, "HSE06": -21, "PBEsol": -20}, "[1 1 0]": {"r²SCAN": -187, "HSE06": -192, "PBEsol": -174}, "[0 1 0]": {"r²SCAN": -164, "HSE06": -169, "PBEsol": -153}}}, "classical_rates_with_an_assumed_prefactor_of_1e13_per_s": {"at_400_°C": {"log10_of_hops_per_s": {"r²SCAN": -23.0, "HSE06": -28.2, "PBEsol": -27.9}, "factor_at_1_GPa_of_pressure": {"r²SCAN": 0.31, "HSE06": 0.31, "PBEsol": 0.33}, "range_of_the_methods_in_decades": 5.2}, "at_1000_°C": {"log10_of_hops_per_s": {"r²SCAN": -6.0, "HSE06": -8.8, "PBEsol": -8.6}, "factor_at_1_GPa_of_pressure": {"r²SCAN": 0.54, "HSE06": 0.54, "PBEsol": 0.56}, "range_of_the_methods_in_decades": 2.8}}}, "agreement_of_the_methods": "Each of the defect's volumes and slopes has 3 methods. Of the 9 that aren't close to zero, they agree on every sign, and their range is a median 12% of the largest size.", "series_in_r²SCAN": {"hydrostatic_pressure": {"volume_change_%": [-1.5, 0.0, 1.5], "pressure_GPa": [3.51, 0.0, -3.3], "lowest_form": {"mean_distance_from_Ga_to_its_3_nearest_C_Å": [2.034, 2.042, 2.049]}, "saddle": {"mean_distance_from_Ga_to_its_4_nearest_C_Å": [1.995, 2.006, 2.016], "mean_distance_from_an_empty_site_of_Si_to_its_neighbours_less_any_that_has_left_its_site_Å": [1.964, 1.982, 2.002]}, "barrier_eV": [5.041, 4.811, 4.582]}, "biaxial_strain_on_(0 0 1)": {"strain_%": [-2.0, -1.0, 0.0, 1.0, 2.0], "stress_GPa": [-13.58, -6.51, 0.0, 5.98, 11.45], "volume_change_per_unit_strain": 1.82, "lowest_form": {"mean_distance_from_Ga_to_its_3_nearest_C_Å": [2.019, 2.031, 2.042, 2.042, 2.041]}, "saddle": {"mean_distance_from_Ga_to_its_4_nearest_C_Å": [1.979, 1.992, 2.006, 2.02, 2.033], "mean_distance_from_an_empty_site_of_Si_to_its_neighbours_less_any_that_has_left_its_site_Å": [1.94, 1.961, 1.982, 2.006, 2.034]}, "barrier_eV": [5.479, 5.14, 4.811, 4.526, 4.278]}, "uniaxial_stress_along_[1 0 0]_unless_another_is_named": {"strain_%": [-1.0, 0.0, 1.0], "stress_GPa": [-5.12, 0.0, 4.86], "volume_change_per_unit_strain": 0.73, "lowest_form": {"direction": ["[1 1 0]", null, "[0 1 0]"], "mean_distance_from_Ga_to_its_3_nearest_C_Å": [2.036, 2.042, 2.048]}, "saddle": {"direction": ["[1 0 0]", null, "[1 1 0]"], "mean_distance_from_Ga_to_its_4_nearest_C_Å": [2.001, 2.006, 2.012], "mean_distance_from_an_empty_site_of_Si_to_its_neighbours_less_any_that_has_left_its_site_Å": [1.974, 1.982, 1.992]}, "barrier_eV": [4.974, 4.811, 4.716]}}, "run_times": ["r²SCAN relaxation and search for lower states of the perfect supercell, in the DFT code (160 atoms): 68 s on 8 vCPUs (AMD EPYC).", "r²SCAN relaxation and search for lower states, in the DFT code (159 atoms): 213 s on 8 vCPUs (AMD EPYC).", "r²SCAN relaxations and searches for lower states under strain of the perfect supercell, in the DFT code, 5 runs (160 atoms): 83 to 167 s each on 8 vCPUs (AMD EPYC).", "r²SCAN relaxations and searches for lower states under strain, in the DFT code (159 atoms): 1,962 s on 8 vCPUs (Intel Xeon).", "r²SCAN saddle search and search for lower states, in the DFT code (159 atoms): 689 s on 8 vCPUs (AMD EPYC).", "r²SCAN saddle searches and searches for lower states under strain, in the DFT code (159 atoms): 4,803 s on 8 vCPUs (Intel Xeon).", "HSE06 relaxation and search for lower states of the perfect supercell, in the DFT code (160 atoms): 23 s on one H100.", "HSE06 relaxation and search for lower states, in the DFT code (159 atoms): 2,785 s on 8 vCPUs (Intel Xeon).", "HSE06 saddle search and search for lower states, in the DFT code (159 atoms): 15,751 s on 8 vCPUs (Intel Xeon).", "PBEsol relaxation and search for lower states of the perfect supercell, in the DFT code (160 atoms): 33 s on 8 vCPUs (AMD EPYC).", "PBEsol relaxation and search for lower states, in the DFT code (159 atoms): 75 s on 8 vCPUs (Intel Xeon).", "PBEsol saddle search and search for lower states, in the DFT code (159 atoms): 396 s on 8 vCPUs (Intel Xeon)."]}